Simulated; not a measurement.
{"formula": "Y4GaAlO", "space_group": "Cmcm", "property": "plasma frequency and Fermi velocity", "method": {"name": "r²SCAN", "program": "The DFT code and BoltzTraP2 26.3.1", "known_error": "In our tests on 28 metals, its plasma frequencies missed the measured ones by 13% in the median and were mostly too high, most of all in the magnets Fe and FeSn, at 1.7 and 2.6 times the measured."}, "notes": ["BoltzTraP2 interpolated the bands from 268 irreducible k-points. The sums over the Fermi surface are at 300 K, without spin–orbit coupling. The plasma frequency is Drude's, unscreened. All electrons are taken to have one mean free path λ, which isn't calculated. Correlations that make electrons heavier are left out."], "caution": "Some of these results are doubtful; see the notes after them.", "values": {"plasma_frequency_eV": 1.47, "rms_fermi_velocity_1e5_m_per_s": 2.71, "resistivity_times_mean_free_path_1e-16_ohm_m2": 67.2, "lowest_plasma_frequency_eV": 1.29, "highest_plasma_frequency_eV": 1.75, "resistivity_times_mean_free_path_along_best_axis_1e-16_ohm_m2": 50.6, "resistivity_times_mean_free_path_along_worst_axis_1e-16_ohm_m2": 82.6}, "structure": {"cell": {"a": 6.442, "b": 15.924, "c": 6.444}, "sites": [["Y", "4c", 0, 0.0727, 0.25], ["Y", "4c", 0, 0.4187, 0.25], ["Y", "8d", 0.25, 0.25, 0], ["Ga", "4c", 0, 0.8837, 0.25], ["Al", "4c", 0, 0.6126, 0.25], ["O", "4c", 0, 0.2552, 0.25]], "relaxed_in": "r²SCAN", "starting_structure": "a calculated one from the Alexandria database"}, "ground_state": {"method": "r²SCAN", "program": "dft", "energy_above_hull_meV_per_atom": 79, "magnetic_order": "none"}, "notes_on_the_results": {"notes": ["The plasma frequency is 1.75 eV along b, 1.33 along a and 1.29 along c, with a root mean square of 1.47. On their own k-mesh, these sums have 0.27 states per eV and atom at the Fermi level.", "The resistivity times λ is 50.6 × 10⁻¹⁶ Ω m² along b, 78.1 along a and 82.6 along c, with a harmonic mean of 67.2.", "In this method it has few carriers, whose number rests on a slight overlap of the bands, so these figures are only rough."]}, "run_times": {"this_property": ["r²SCAN single point with band energies, 5 runs (14 atoms, 144 k-points): from 10 s (bands at 42 k-points) to 32 s (bands at 320 k-points) on 16 vCPUs (AMD EPYC), summing to 93 s.", "BoltzTraP2, band interpolation and Boltzmann transport, 3 runs (14 atoms, 6 bands): from 3 s (42 irreducible k-points) to 4 s (117 irreducible k-points) on 4 vCPUs (Intel Xeon), summing to 10 s.", "Together these used 25 vCPU-minutes."]}}